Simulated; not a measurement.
{"formula": "Nb5Ge3B", "space_group": "P6_3/mcm", "property": "orbital make-up of the electronic states", "method": {"name": "r²SCAN, with Löwdin's projections of the states", "program": "our DFT code", "known_error": "In our tests on 61 crystals, our DFT code and VASP agreed within 0.05 eV on a centre and 1 point on a share nine times in ten, but another choice of orbitals often changes a share by 10 to 60% of itself, and typically moves a centre by 0.1 eV, or by 0.3 for an early metal's d and 0.7 for a metal's p."}, "notes": ["Our DFT code projects the states on free atoms' orbitals, made orthogonal by Löwdin's method, and our own script averages over energy, so counts and shares are approximate.", "A shell's centre is the mean energy of the middle 80% of its filled states, over all its element's atoms, and its marks are the means around their 10% and 90% points. Its count includes its share of the bonds, so a formally empty shell has one too.", "Energies are from the Fermi level, and states are counted down to −17 eV. A shell may have gaps between its marks, so its centre is a mean and needn't be a level. Weight in a distant band can pull a mark far out, and the centre too.", "Densities of states are of both spins, and are converged to about 5%, except beside narrow peaks and in dips. Those at the Fermi level are averaged over about 0.1 eV, so beside a steep edge they take in its tail.", "The rest of the states lies in shells that aren't named, such as most elements' outer s, or in no orbital, as between the atoms. Most metals' empty p shells aren't projected on, so their neighbours' counts and shares take in part of that weight."], "values": {"filled_shells": {"Nb 4d": {"electrons_per_atom": 4.3, "centre_eV": -2.95, "lower_mark_eV": -6.8, "upper_mark_eV": -0.8}, "Ge 4s": {"electrons_per_atom": 1.2, "centre_eV": -9.77, "lower_mark_eV": -11.0, "upper_mark_eV": -6.4}, "Ge 4p": {"electrons_per_atom": 2.8, "centre_eV": -3.85, "lower_mark_eV": -6.2, "upper_mark_eV": -2.0}, "B 2p": {"electrons_per_atom": 2.3, "centre_eV": -3.59, "lower_mark_eV": -6.3, "upper_mark_eV": -1.5}}, "states_at_the_fermi_level_per_eV_per_atom": 0.49, "mean_states_per_eV_per_atom_in_ranges_from_the_fermi_level": {"−1.5 to 0 eV": 0.38, "−0.3 to 0 eV": 0.46, "0 to 0.3 eV": 0.42, "0 to 1.5 eV": 0.65}, "shares_at_the_fermi_level_percent": {"Nb 4d": 86, "Ge 4p": 7, "B 2p": 3, "Ge 4s": 1, "the rest": 4}, "states_at_the_fermi_level_per_eV_per_atom_of_its_element": {"Nb 4d": 0.75, "Ge 4s": 0.01, "Ge 4p": 0.1, "B 2p": 0.13}}, "structure": {"cell": {"a": 7.743, "c": 5.325}, "sites": [["Nb", "4d", "1/3", "2/3", 0], ["Nb", "6g", 0.2442, 0, 0.25], ["Ge", "6g", 0.5993, 0, 0.25], ["B", "2b", 0, 0, 0]], "relaxed_in": "r²SCAN", "starting_structure": "a calculated one from the Materials Project"}, "ground_state": {"method": "r²SCAN", "program": "our DFT code", "energy_above_hull_meV_per_atom": 0, "magnetic_order": "none"}, "notes_on_the_results": {"notes": ["Within 1.5 eV of the Fermi level the density of states, per eV and atom and averaged over about 0.1 eV, is highest (0.84) at +0.90 eV. Within 1.5 eV of the Fermi level it is lowest (0.25) at −1.00 eV."]}, "run_times": {"this_property": ["Our DFT code, r²SCAN single point with density of states (18 atoms, 252 k-points, 1,300-point k-mesh for the density of states): 27 s on 16 vCPUs (AMD EPYC)."]}}